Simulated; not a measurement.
{"material": "Mo(110) on NbN(001) (rock salt structure)", "family": "metal films on conducting carbides and nitrides", "design": {"metal": "Mo(110)", "substrate": "NbN(001)"}, "interface": "Mo(110) on NbN(001) (rock salt structure)", "metal_structure": "bcc", "model": "A clean film on a clean face, at 0 K. It is strained to a common cell with at least six of its atoms to a layer, and never to a smaller one or a multiple of that, even where the two lattices match, so it usually meets the face at many different sites. The work of adhesion is the work to part them, or twice the metal's surface energy if that is less. The contact angle follows from it by the Young–Dupré equation.", "method": "r²SCAN+rVV10 with PAW at 450 eV, in the DFT code. The learned potential PET-MAD searched for the face's reconstruction and the film's placing, and DFT relaxed the lowest that it found, with the ceramic's lower half held and the film's outer layers rigid. There is no dipole correction. Each material's crystal and surface energy, and an insulator's band edges, were calculated once beforehand, and aren't among this design's timed runs.", "check_against_measurements": {"summary": "The work of adhesion was compared with published wetting, mostly read at second hand (Samsonov 1980, Xiao 1996, Nicholas 1998, Frage 2002, and others). Nearly all is of liquid drops, whose works were divided by 0.78, the median ratio of the liquids' measured tensions to the calculated surface energies. Only six pairs on these crystals were scored, too few for a verdict. Changes between Ag, Cu, Co and Ni on TiN were 0.89 J/m² off, against 1.68 for predicting none. The one change of substrate was 2.7 J/m² off, against a single doubtful angle for Co on ZrN, so the least change is supported only for a change of metal. On TiN and TiC, Ag, Cu, Co and Sn came out 0.5 to 1.2 J/m² too high. Pairs that reacted in the laboratory or were disputed were left out, though some are allowed here, such as Co on TiC. The angle was not scored, and the height is unchecked. Those six are all on the rock salt structure. Two that were found later, Cu on Mo₂C and Ag on Ti₂SnC, were missed by 0.1 and 0.2 J/m². The second was calculated to wet fully, so its value is just twice silver's surface energy. The other structures are unchecked, as are films of Sb, Bi and compounds.", "properties": {"work of adhesion": {"bar": "missed, with an error in a change of 1.30 J/m² where at most 0.45 was allowed, on 4 independent changes where 8 were needed", "least_change_taken_as_resolved": "1.5 J/m²"}}}, "work_of_adhesion_J_per_m2": 3.3, "work_to_part_J_per_m2": 3.3, "work_to_part_before_sides_relax_J_per_m2": 5.26, "work_to_part_by_PET_MAD_J_per_m2": 2.71, "contact_angle_degrees": 91, "metal_surface_energy_J_per_m2": 3.37, "ceramic_surface_energy_mean_of_both_faces_J_per_m2": 1.52, "first_layer_above_highest_ceramic_atom_angstrom": 2.07, "first_layer_to_nearest_ceramic_atom": {"Mo–N": {"least_angstrom": 2.15, "mean_angstrom": 2.85}, "Mo–Nb": {"least_angstrom": 2.45, "mean_angstrom": 2.74}}, "area_angstrom2": 48.5, "film_principal_strains": [0.0005, -0.0096], "angle_as_laid_between_film_shortest_in_plane_bond_and_face_shortest_repeat_degrees": 9.5, "k_mesh": [6, 3, 1], "structure_relaxed_by_PET_MAD": {"cell_angstrom": [[3.113, 3.113, 0.0], [-6.227, 9.34, 0.0], [0.0, 0.0, 27.114]], "elements": ["N", "N", "N", "N", "N", "Nb", "Nb", "Nb", "Nb", "Nb", "N", "N", "N", "N", "N", "Nb", "Nb", "Nb", "Nb", "Nb", "N", "N", "N", "N", "N", "Nb", "Nb", "Nb", "Nb", "Nb", "N", "N", "N", "N", "N", "Nb", "Nb", "Nb", "Nb", "Nb", "Mo", "Mo", "Mo", "Mo", "Mo", "Mo", "Mo", "Mo", "Mo", "Mo", "Mo", "Mo", "Mo", "Mo", "Mo", "Mo", "Mo", "Mo", "Mo", "Mo", "Mo", "Mo", "Mo", "Mo", "Mo", "Mo", "Mo", "Mo"], "positions_angstrom": [[-1.573, 7.791, 5.5], [-4.687, 7.791, 5.5], [1.54, 1.564, 5.5], [1.54, 4.677, 5.5], [-1.574, 4.677, 5.5], [-3.132, 6.233, 5.794], [-3.132, 9.346, 5.794], [3.095, 3.12, 5.794], [-0.018, 3.12, 5.794], [-0.018, 6.233, 5.794], [-3.113, 6.227, 7.846], [-3.114, 9.34, 7.846], [-0.0, 0.0, 7.846], [0.0, 3.114, 7.846], [-0.0, 6.227, 7.846], [-1.557, 7.784, 7.847], [-4.67, 7.784, 7.847], [1.557, 1.557, 7.847], [1.557, 4.67, 7.847], [-1.557, 4.67, 7.847], [-1.545, 7.888, 10.155], [-4.694, 7.746, 10.135], [1.643, 1.619, 10.077], [1.469, 4.651, 10.134], [-1.583, 4.557, 10.147], [-3.01, 6.248, 9.988], [-3.204, 9.344, 10.045], [0.053, 0.092, 10.083], [0.012, 2.978, 10.038], [-0.148, 6.224, 9.99], [-3.092, 6.206, 12.272], [-3.188, 9.374, 12.178], [-6.229, 9.351, 12.158], [0.021, 3.033, 12.172], [-0.056, 6.231, 12.272], [-1.59, 7.815, 12.485], [-4.655, 7.735, 12.54], [-4.703, 10.866, 12.816], [1.495, 4.689, 12.533], [-1.556, 4.62, 12.48], [2.928, 9.495, 14.548], [0.145, 9.179, 14.552], [0.557, 11.887, 14.812], [-2.082, 11.41, 15.042], [-1.572, 14.013, 15.302], [-4.179, 13.498, 15.04], [2.518, 6.794, 14.814], [0.836, 5.365, 17.064], [1.309, 8.007, 16.908], [1.764, 10.669, 16.909], [-0.878, 10.197, 17.063], [-0.409, 12.841, 17.251], [-3.133, 12.453, 17.307], [-2.745, 15.176, 17.252], [2.871, 9.557, 19.391], [0.202, 9.113, 19.391], [0.647, 11.781, 19.391], [-2.022, 11.336, 19.391], [-1.577, 14.005, 19.391], [-4.245, 13.56, 19.391], [2.426, 6.889, 19.391], [0.87, 5.332, 21.614], [1.314, 8.001, 21.614], [1.759, 10.669, 21.614], [-0.91, 10.224, 21.614], [-0.465, 12.893, 21.614], [-3.134, 12.448, 21.614], [-2.689, 15.117, 21.614]]}, "structure_relaxed_by_DFT": {"cell_angstrom": [[3.113, 3.113, 0.0], [-6.227, 9.34, 0.0], [0.0, 0.0, 27.114]], "elements": ["N", "N", "N", "N", "N", "Nb", "Nb", "Nb", "Nb", "Nb", "N", "N", "N", "N", "N", "Nb", "Nb", "Nb", "Nb", "Nb", "N", "N", "N", "N", "N", "Nb", "Nb", "Nb", "Nb", "Nb", "N", "N", "N", "N", "N", "Nb", "Nb", "Nb", "Nb", "Nb", "Mo", "Mo", "Mo", "Mo", "Mo", "Mo", "Mo", "Mo", "Mo", "Mo", "Mo", "Mo", "Mo", "Mo", "Mo", "Mo", "Mo", "Mo", "Mo", "Mo", "Mo", "Mo", "Mo", "Mo", "Mo", "Mo", "Mo", "Mo"], "positions_angstrom": [[-1.573, 7.791, 5.5], [-4.687, 7.791, 5.5], [1.54, 1.564, 5.5], [1.54, 4.677, 5.5], [-1.574, 4.677, 5.5], [-3.132, 6.233, 5.794], [-3.132, 9.346, 5.794], [3.095, 3.12, 5.794], [-0.018, 3.12, 5.794], [-0.018, 6.233, 5.794], [-3.113, 6.227, 7.846], [-3.114, 9.34, 7.846], [0.0, 0.0, 7.846], [0.0, 3.114, 7.846], [0.0, 6.227, 7.846], [-1.557, 7.784, 7.847], [-4.67, 7.784, 7.847], [1.557, 1.557, 7.847], [1.557, 4.67, 7.847], [-1.557, 4.67, 7.847], [-1.519, 7.966, 10.068], [-4.656, 7.769, 10.08], [1.654, 1.606, 10.089], [1.445, 4.662, 10.079], [-1.58, 4.516, 10.079], [-2.928, 6.265, 10.098], [-3.188, 9.348, 10.024], [0.049, 0.116, 10.053], [0.009, 2.953, 10.006], [-0.199, 6.233, 10.101], [-3.077, 6.178, 12.307], [-3.19, 9.433, 12.119], [-6.212, 9.358, 12.096], [0.067, 3.029, 12.103], [-0.052, 6.273, 12.31], [-1.623, 7.849, 12.303], [-4.635, 7.752, 12.405], [-4.666, 10.91, 12.695], [1.507, 4.706, 12.389], [-1.501, 4.602, 12.326], [2.954, 9.491, 14.454], [0.143, 9.187, 14.451], [0.565, 11.885, 14.74], [-2.062, 11.402, 14.913], [-1.564, 14.012, 15.142], [-4.175, 13.506, 14.911], [2.534, 6.797, 14.743], [0.863, 5.361, 16.97], [1.324, 8.011, 16.833], [1.778, 10.67, 16.83], [-0.871, 10.207, 16.969], [-0.405, 12.855, 17.108], [-3.119, 12.455, 17.161], [-2.718, 15.166, 17.108], [2.886, 9.563, 19.245], [0.217, 9.118, 19.245], [0.662, 11.786, 19.245], [-2.006, 11.342, 19.245], [-1.562, 14.01, 19.245], [-4.23, 13.566, 19.245], [2.441, 6.894, 19.245], [0.885, 5.337, 21.468], [1.329, 8.006, 21.468], [1.774, 10.674, 21.468], [-0.894, 10.23, 21.468], [-0.45, 12.898, 21.468], [-3.118, 12.454, 21.468], [-2.674, 15.122, 21.468]]}, "notes_on_the_results": {"warnings": ["The ceramic's highest atom, from which the height is taken, is one Nb that stands 0.26 Å higher than the top of the bare face. It needn't have risen alone."]}, "run_times": ["search of a film's placings with PET-MAD (68 atoms): 58 s on 16 vCPUs (Intel Xeon).", "r²SCAN+rVV10 relaxation of a slab, 5 runs (28 to 68 atoms): 56 to 584 s each on 16 vCPUs (AMD EPYC, Intel Xeon)."]}